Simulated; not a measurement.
{"title": "Selective deposition: MoO₂Cl₂ [dichlorodioxomolybdenum] on a layer of the inhibitor SiMe₂(nBu)(NMe₂) [butyl(dimethylamino)dimethylsilane] on amorphous SiO₂ with 4.1 OH per nm²", "layer": {"each_molecule_binds_by": "SiMe₂(nBu)(NMe₂) + H* → SiC₆H₁₅* + C₂H₇N", "molecules_in_the_full_cell": 3, "molecules_per_nm2": 2.1, "note": "The layer is taken as given here, whether or not it would form and last at a process's temperature."}, "notation": "A star marks what is bound to the surface, and an inhibitor's group is written as its formula in square brackets.", "series": [{"series": "Selective deposition: MoO₂Cl₂ [dichlorodioxomolybdenum] on a layer of SiMe₂(nBu)(NMe₂) [butyl(dimethylamino)dimethylsilane] on each surface", "what_changes": "the surface"}, {"series": "Selective deposition: each precursor on a layer of SiMe₂(nBu)(NMe₂) [butyl(dimethylamino)dimethylsilane] on amorphous SiO₂ with 4.1 OH per nm²", "what_changes": "the precursor"}, {"series": "Selective deposition: MoO₂Cl₂ [dichlorodioxomolybdenum] on a layer of each inhibitor on amorphous SiO₂ with 4.1 OH per nm²", "what_changes": "the inhibitor"}], "method": {"slab": "The slab was cut from a glass that the learned potential PET-MAD-S 1.6 quenched from the melt, and that r²SCAN+rVV10 relaxed to zero stress. Its lower part is held, and the cut bonds there are capped with H or OH. That potential chose which silanols to condense, and annealed the top, and r²SCAN+rVV10 then chose among several forms. Learned potentials proposed the layer's packing. For this record DFT relaxed all but the 34 held atoms of the slab's 164 (Si₃₂C₁₈H₅₄O₆₀), in a periodic cell of 12.05 by 12.04 Å at 91° (1.45 nm²) that is 30 Å high. Those atoms and that height are the full layer's.", "dft": "Plane-wave PAW DFT, with a cutoff of 540 eV (around which the plane waves fade out), the Γ point alone, Gaussian smearing of 0.01 eV and a dipole correction. Each gas is one molecule in a box, at the same cutoff. Structures were converged on r²SCAN+rVV10's own forces, to 0.05 eV/Å, or at worst 0.1, unless a doubt says otherwise, by our optimiser, in which a learned potential only chooses the next point. Each energy is then a single point with a search for lower electronic states, magnetic ones included. The values in HSE06-D3(BJ), optB88-vdW, rev-vdW-DF2 and ωB97M-V are such single points on r²SCAN+rVV10's structures, and not those methods' own minima or saddles.", "search": "The structures were proposed by the potential PET-MAD (PET-MAD-S 1.6, learned from r²SCAN without spin), with D3(BJ) added. For binding, the whole precursor was dropped on the layer from up to 32 starts, and the lowest were briefly annealed with the layer. A reaction's own start counts as bound too, unless the potential's way in to it has a hump that would hinder it. A lower start behind such a hump is noted, or listed as a reaction if it binds by over 1.8 eV. Each search's energies count from the lowest, in DFT, of a few forms of the layer alone, among them any lower one that it had itself made. These reactions were searched, unless a note says otherwise: up to three sorts with the face itself, at the roomiest places that the layer leaves, and the likeliest of a few sorts of attack on the inhibitor. For each, the precursor was lowered into the layer from up to 32 starts, held with its bonds half made, and annealed. The lowest structures were climbed to saddles, or scanned along those bonds. Where the top was low, the precursor was also drawn back out by stages, to look for a higher point on its way in. DFT then converged the best path's top and its products, but didn't follow the path between them. A saddle has a negative curvature in DFT along the reacting bonds, and may have soft unstable motions besides. Where none was reached, the top is a structure that springs held, without the springs' energy, which can lie above or below the true saddle. Where the way in has a top too, the values are for the one whose free energy at 500 K is estimated to be higher, and each rate takes whichever is higher by its own method and temperature. A second learned potential also annealed some of the best structures, and its structure is used where DFT found that clearly lower. A lower pose or path, or another reaction altogether, may exist.", "warnings": "The optimiser's points go through the program's interface for dynamics, which can warn of a trajectory's energy whenever the search jumps to an unrelated structure. A real change of electronic state at a given structure shows against its single point, and is then listed as a doubt.", "states": "All of these are r²SCAN+rVV10's, unless a key names another method. An atom's number is its place in the cell, and a bonded neighbour is any atom within about 1.3 times the sum of the covalent radii, which at a saddle can be a mere contact. Energies count from the surface before the step, with any arriving gas far away. A slab's gap and edges are those of the whole thin slab at its k-points, surface states and underside included, so they aren't the material's own. The dipole is the whole cell's, and is positive where its positive end is on top. The room above a site is the mean distance to the inhibitors' nearest heavy atom from points 1.5, 3 and 4.5 Å above it, each counted up to 6 Å. Positions are those of the precursor and the atoms that hold it, with the vacuum along +z.", "rates": "Rates are by transition-state theory, from each named method's energies on r²SCAN+rVV10's structures, with a value for each temperature. The spread is the range of the methods' logarithms. rev-vdW-DF2 and optB88-vdW are close kin, so their agreement shows little. Gases are ideal, with their translation, rigid rotation, symmetry number and spin. Calculated vibrations are r²SCAN+rVV10's harmonic ones, of the whole molecule and of the surface's light atoms that it engages. A small imaginary one counts as real, and any under 50 cm⁻¹ is raised to that. Estimated vibrations come from a rule of ours, which turns a gas's rigid motions into soft vibrations and is fitted to calculated ones, so their prefactors are only typical ones. On 919 calculated states, most of them outside that fit, it misses the free energy's thermal part by 12% on average (about 13-fold in a rate at 280 °C), and by far more with bulky ligands, so it's shifted to match a like calculated state where there is one. Every site is taken to cover 0.2 nm², to match the calculated one, to ignore its neighbours and to trap each molecule that strikes it while it's empty. Desorption follows from that by detailed balance. “At once” marks a constant over kT/h, about 10¹³ s⁻¹, where this theory fails and no spread is given. A reaction's rate is how fast an unreacted site is converted for good, if that were its only reaction. A product can fall back until its by-product leaves, or until a further step uses it up, which is assumed to take a second. Only the time that a site spends unreacted is counted, so a rate can exceed that step's. The rate includes the wait for a molecule, so it can't exceed the collisions, and methods that all reach that limit may still differ on the barrier. Tunnelling, other conformers and a weakly bound molecule's free gliding are left out, so the spread isn't the whole error. These are single steps on an ideal face, and not rates of growth."}, "known_errors": ["This method's transition states missed our check against measurements: r²SCAN+rVV10 put 18 of 19, mostly of small molecules on silicon and metals, lower against the gas than experiments do, and was off by 0.38 eV on average (76% of their mean size, or 3.7 decades in a rate at 250 °C), and rev-vdW-DF2 by 0.30 eV (59%). A second check judged r²SCAN+rVV10's mean errors by pass marks that we fixed beforehand. Its measurements are mostly of small molecules, and its desorptions mostly of weakly bound ones, near 200 K. The 55 free-energy barriers to desorption from metals were 22% off, mostly too high, which passes, but is no better than guessing one value for all (rev-vdW-DF2 was 30% off, mostly too low, and misses). Without Au and Ag r²SCAN+rVV10's error is 32%, which would miss. The 31 on bare oxides and graphite were 18% off, which passes (rev-vdW-DF2 was 29% off, and misses). The 20 prefactors of desorption were 1.5 decades off, mostly too high, which only just passes, but is no better than guessing one value for all. The 16 free-energy barriers to a first reaction on metals were 26% off, mostly too low, which misses (rev-vdW-DF2 was 26% off, mostly too low, and misses). The 14 free-energy barriers to a layer's decomposition on metals were 51% off, mostly too high, which misses, and is no better than guessing one value for all (rev-vdW-DF2 was 50% off, and misses). The worst was four times too high, in a perfect layer that left its fragments no free site, and 3 more layers gave no value. The 10 chances that a precursor reacts at a collision were 4.2 decades off, too high in 8, which misses, and is no better than guessing one value for all (rev-vdW-DF2 was 4.0 decades off, too high in 8, and misses). About half of those references are our estimates from the dose that saturates a face, whereas the calculation is for its best site. The 12 chances that H₂ or CH₄ reacts at a collision with a metal were 1.6 decades off, too high in 12, which passes (rev-vdW-DF2 was 1.0 decades off, too high in 10, and passes). The 43 full layers' densities were 27% off, which misses. On metals the outcome was right for 42 of 43 molecules that react on heating, and 18 of 27 that leave whole, which misses. Another 5 of its slowest cases hadn't ended. No rate was checked for a precursor of Mo, Ru or Hf, on a native oxide, or for any precursor on a layer.", "The layer is one packing in a small periodic cell, on an ideal slab, and a missing molecule repeats in every cell. A real layer has a range of gaps, and boundaries and dirt, and can spread aside to make room. A co-reactant can also change it, as by hydrolysing a silane's remaining ligands. So these numbers don't say whether a real film grows. No barrier in a layer has been checked against a measurement.", "Forty cases on layers were searched again, from another seed and with twice the effort. In r²SCAN+rVV10, 76 bound states moved by 0.06 eV on average (5% of the binding), and three were lower by 0.2 to 0.9 eV. 126 reactions' tops moved by 0.15 eV (13% of their mean distance from the gas's level): 12 were lower by 0.2 to 1.3 eV, and 14 higher by 0.2 to 1.0. So the fastest rate at 250 °C moved over a hundredfold on 17 of 75 faces. Both searches share their potentials and their rules for sites, and can miss the same path.", "Outside the rates, energies are electronic ones, extrapolated to no smearing, with no zero-point, thermal or entropy terms and no spin–orbit coupling. They hold for this slab and coverage, and the slab's size wasn't varied for this case.", "These are calculated steps on ideal slabs, and no forecast of whether or where a film grows, even where the methods agree. A rule that we built on such steps called 22 of 50 published cases of selective deposition rightly (44%), where always saying “no selectivity” gets 25.", "The SiO₂ slab isn't in its lowest form. The values here count from the slab as it was prepared, unless they say otherwise."], "doubts": ["This is one patch of 1.5 nm² of one glass, whose sites differ from each other and from other patches'. It has strained small rings, and hollows about 5 Å deep."], "on_the_full_layer": {"the_layer_alone": {"room_above_the_roomiest_site_Å": 2.8, "gap_eV": {"r²SCAN+rVV10": 5.31, "HSE06-D3(BJ)": 6.2}, "band_edges_from_the_vacuum_eV": {"r²SCAN+rVV10": {"highest_filled": -6.6, "lowest_empty": -1.29}, "HSE06-D3(BJ)": {"highest_filled": -7.23, "lowest_empty": -1.03}}, "dipole_e_Å": -0.02}, "binding": {"value": {"quantity": "adsorption energy of the whole precursor, which is negative where it binds", "eV": {"r²SCAN+rVV10": -0.53, "HSE06-D3(BJ)": -0.68, "optB88-vdW": -0.68, "rev-vdW-DF2": -0.46, "ωB97M-V": -0.57}, "agreement": "The slab's 5 methods with dispersion agree on the sign, and span 0.22 eV, or 42% of r²SCAN+rVV10's value."}, "held_by": "no bond or hydrogen bond, going by distances", "shortest_distances_Å": {"its Mo to the face's O": 3.37}, "height_of_its_Mo_above_the_undisturbed_layer's_highest_heavy_atom_Å": -1.6, "bader_charge_of_the_bound_molecule_e": -0.01}, "reactions": [{"sort": "exchange of its Cl with the face's O–H", "equation": "O–H* + MoO₂Cl₂ → O–MoO₂Cl* + HCl"}, {"sort": "an attack across the Si–O bond that anchors the inhibitor", "equation": "O–[C₆H₁₅Si]* + MoO₂Cl₂ → O–MoOCl₂(O[C₆H₁₅Si])*", "outcome": "DFT converged a saddle, which in the learned potential leads from the whole precursor to the products. On the way in between the inhibitors, the potential found no hump that lay above both its own top of the reaction and a level 1.1 eV under the gas.", "values": [{"quantity": "energy of the saddle, from the layer and the gas apart", "eV": {"r²SCAN+rVV10": 1.34, "HSE06-D3(BJ)": 1.37, "optB88-vdW": 1.27, "rev-vdW-DF2": 1.49, "ωB97M-V": 1.37}, "agreement": "The slab's 5 methods with dispersion agree on the sign, and span 0.22 eV, or 16% of r²SCAN+rVV10's value."}, {"quantity": "barrier, from the bound precursor to the saddle", "eV": {"r²SCAN+rVV10": 1.88, "HSE06-D3(BJ)": 2.06, "optB88-vdW": 1.95, "rev-vdW-DF2": 1.95, "ωB97M-V": 1.94}, "agreement": "The slab's 5 methods with dispersion span 0.18 eV, or 10% of r²SCAN+rVV10's value."}, {"quantity": "reaction energy with all the products on the surface, from the layer and the gas apart", "eV": {"r²SCAN+rVV10": -0.48, "HSE06-D3(BJ)": -0.53, "optB88-vdW": -0.57, "rev-vdW-DF2": -0.36, "ωB97M-V": -0.42}, "agreement": "The slab's 5 methods with dispersion agree on the sign, and span 0.21 eV, or 44% of r²SCAN+rVV10's value."}], "states": [{"state": "the reaction's top", "energy_eV": 1.34, "lengths_Å": {"Si121–O166": 2.12, "Mo165–O92": 2.19, "Si121–O92": 2.05}, "height_of_its_Mo_above_the_undisturbed_layer's_highest_heavy_atom_Å": -3.0, "bonded_neighbours_Å": {"O92": "Si71 1.64, Si121 2.05, Mo165 2.19", "Si121": "C122 1.86, C133 1.87, C126 1.89, O92 2.05, O166 2.12", "Mo165": "O167 1.69, O166 1.72, O92 2.19, Cl168 2.27, Cl169 2.37", "O166": "Mo165 1.72, Si121 2.12"}, "bader_charges_e": {"O92": -1.55, "Si121": 2.94, "Mo165": 2.59, "O166": -0.92}, "gap_eV": {"r²SCAN+rVV10": 1.69, "HSE06-D3(BJ)": 2.62}, "dipole_e_Å": -0.06}, {"state": "the products on the surface", "energy_eV": -0.48, "lengths_Å": {"Si121–O166": 1.72, "Mo165–O92": 1.89, "Si121–O92": 4.49}, "height_of_its_Mo_above_the_undisturbed_layer's_highest_heavy_atom_Å": -3.1, "bonded_neighbours_Å": {"O92": "Si71 1.64, Mo165 1.89", "Si121": "O166 1.72, C126 1.86, C122 1.86, C133 1.87", "Mo165": "O167 1.66, O166 1.83, O92 1.89, Cl169 2.35, Cl168 2.35", "O166": "Si121 1.72, Mo165 1.83"}, "bader_charges_e": {"O92": -1.35, "Si121": 3.0, "Mo165": 2.63, "O166": -1.25}, "gap_eV": {"r²SCAN+rVV10": 1.96, "HSE06-D3(BJ)": 2.87}, "dipole_e_Å": -0.16}]}], "rates": {"celsius": [250, 400, 550], "gas_pressure_Pa": 10, "log10_collisions_with_a_site_per_second": [4.2, 4.2, 4.1], "the_whole_molecule": {"vibrations": "estimated", "entropy_of_adsorption_J_per_mol_K_at_400_C_and_1_bar": -163, "desorption": {"log10_rate_constant_per_second": {"r²SCAN+rVV10": [12.6, "at once", "at once"], "rev-vdW-DF2": ["at once", "at once", "at once"], "optB88-vdW": [11.3, 12.5, 13.2], "HSE06-D3(BJ)": [11.2, 12.4, 13.1], "ωB97M-V": [12.3, "at once", "at once"]}}, "log10_share_of_sites_taken_if_it_did_not_react": {"r²SCAN+rVV10": [-8.4, -9.4, -9.9], "rev-vdW-DF2": [-9.1, -9.9, -10.4], "optB88-vdW": [-7.1, -8.3, -9.1], "HSE06-D3(BJ)": [-7.0, -8.2, -9.0], "ωB97M-V": [-8.1, -9.1, -9.7], "spread": [2.1, 1.7, 1.4]}}, "reactions": [{"equation": "O–H* + MoO₂Cl₂ → O–MoO₂Cl* + HCl"}, {"equation": "O–[C₆H₁₅Si]* + MoO₂Cl₂ → O–MoOCl₂(O[C₆H₁₅Si])*, where the inhibitor's group is in square brackets", "note": "By r²SCAN+rVV10 at 550 °C its product mostly falls back, so its rate rests on the assumed further step, and would be higher if that is quicker.", "vibrations": "estimated", "over_its_transition_state_from_the_bound_molecule": {"log10_prefactor_per_second_at_400_C": 12.3, "log10_rate_constant_per_second": {"r²SCAN+rVV10": [-5.1, -1.2, 1.2], "rev-vdW-DF2": [-5.8, -1.8, 0.8], "optB88-vdW": [-5.8, -1.8, 0.8], "HSE06-D3(BJ)": [-6.8, -2.6, 0.1], "ωB97M-V": [-5.7, -1.7, 0.9], "spread": [1.7, 1.4, 1.1]}}, "log10_rate_per_site_per_second_if_it_were_the_only_reaction": {"r²SCAN+rVV10": [-13.5, -10.6, -10.4], "rev-vdW-DF2": [-14.9, -11.7, -11.1], "optB88-vdW": [-12.9, -10.1, -9.8], "HSE06-D3(BJ)": [-13.8, -10.8, -10.1], "ωB97M-V": [-13.8, -10.9, -10.8], "spread": [2.0, 1.6, 1.3]}}]}}, "on_the_layer_with_one_molecule_missing": {"the_layer_alone": {"room_above_the_roomiest_site_Å": 4.7, "gap_eV": {"r²SCAN+rVV10": 5.37, "HSE06-D3(BJ)": 6.22}, "band_edges_from_the_vacuum_eV": {"r²SCAN+rVV10": {"highest_filled": -6.68, "lowest_empty": -1.32}, "HSE06-D3(BJ)": {"highest_filled": -7.31, "lowest_empty": -1.1}}, "dipole_e_Å": -0.02}, "binding": {"value": {"quantity": "adsorption energy of the whole precursor, which is negative where it binds", "eV": {"r²SCAN+rVV10": -0.69, "HSE06-D3(BJ)": -0.79, "optB88-vdW": -0.74, "rev-vdW-DF2": -0.53, "ωB97M-V": -0.67}, "agreement": "The slab's 5 methods with dispersion agree on the sign, and span 0.26 eV, or 38% of r²SCAN+rVV10's value."}, "held_by": "hydrogen bonding of its O to the face's H", "shortest_distances_Å": {"its O to the face's H": 1.89}, "height_of_its_Mo_above_the_undisturbed_layer's_highest_heavy_atom_Å": -2.8, "bader_charge_of_the_bound_molecule_e": -0.02}, "reactions": [{"sort": "exchange of its Cl with the face's O–H", "equation": "O–H* + MoO₂Cl₂ → O–MoO₂Cl* + HCl", "outcome": "DFT converged a saddle, which in the learned potential leads from the whole precursor to the products. On the way in between the inhibitors, the potential found no hump that lay above both its own top of the reaction and a level 1.1 eV under the gas.", "values": [{"quantity": "energy of the saddle, from the layer and the gas apart", "eV": {"r²SCAN+rVV10": 0.04, "HSE06-D3(BJ)": 0.01, "optB88-vdW": 0.0, "rev-vdW-DF2": 0.19, "ωB97M-V": 0.15}, "agreement": "The slab's 5 methods with dispersion span 0.19 eV, about a value near zero."}, {"quantity": "barrier, from the bound precursor to the saddle", "eV": {"r²SCAN+rVV10": 0.73, "HSE06-D3(BJ)": 0.8, "optB88-vdW": 0.74, "rev-vdW-DF2": 0.72, "ωB97M-V": 0.82}, "agreement": "The slab's 5 methods with dispersion span 0.10 eV, or 14% of r²SCAN+rVV10's value."}, {"quantity": "reaction energy with all the products on the surface, from the layer and the gas apart", "eV": {"r²SCAN+rVV10": -0.42, "HSE06-D3(BJ)": -0.55, "optB88-vdW": -0.53, "rev-vdW-DF2": -0.31, "ωB97M-V": -0.46}, "agreement": "The slab's 5 methods with dispersion agree on the sign, and span 0.24 eV, or 57% of r²SCAN+rVV10's value."}, {"quantity": "reaction energy with its last product in the gas, from the layer and the gas apart", "eV": {"r²SCAN+rVV10": 0.01, "HSE06-D3(BJ)": -0.15, "optB88-vdW": -0.1, "rev-vdW-DF2": 0.03, "ωB97M-V": -0.05}, "agreement": "The slab's 5 methods with dispersion lie on both sides of zero, and span 0.18 eV."}], "states": [{"state": "the reaction's top", "energy_eV": 0.04, "lengths_Å": {"H93–Cl148": 1.42, "Mo144–O92": 2.0, "O92–H93": 1.38, "Mo144–Cl148": 2.78}, "height_of_its_Mo_above_the_undisturbed_layer's_highest_heavy_atom_Å": -3.6, "bonded_neighbours_Å": {"O92": "Si71 1.64, Mo144 2.00", "H93": "Cl148 1.42", "Mo144": "O145 1.67, O146 1.68, O92 2.00, Cl147 2.27, Cl148 2.78", "Cl148": "H93 1.42, Mo144 2.78"}, "bader_charges_e": {"O92": -1.42, "H93": 0.49, "Mo144": 2.56, "Cl148": -0.5}, "gap_eV": {"r²SCAN+rVV10": 2.83, "HSE06-D3(BJ)": 3.84}, "dipole_e_Å": -0.44}, {"state": "the products on the surface", "energy_eV": -0.42, "lengths_Å": {"H93–Cl148": 1.3, "Mo144–O92": 1.87, "O92–H93": 3.64, "Mo144–Cl148": 3.57}, "height_of_its_Mo_above_the_undisturbed_layer's_highest_heavy_atom_Å": -3.5, "bonded_neighbours_Å": {"O92": "Si71 1.63, Mo144 1.87", "H93": "Cl148 1.30", "Mo144": "O145 1.68, O146 1.68, O92 1.87, Cl147 2.26", "Cl148": "H93 1.30"}, "bader_charges_e": {"O92": -1.38, "H93": 0.36, "Mo144": 2.58, "Cl148": -0.38}, "gap_eV": {"r²SCAN+rVV10": 3.14, "HSE06-D3(BJ)": 4.07}, "dipole_e_Å": -0.55}, {"state": "the surface without what leaves", "energy_eV": 0.01, "lengths_Å": {"Mo144–O92": 1.87}, "height_of_its_Mo_above_the_undisturbed_layer's_highest_heavy_atom_Å": -3.3, "bonded_neighbours_Å": {"O92": "Si71 1.63, Mo144 1.87", "Mo144": "O145 1.68, O146 1.68, O92 1.87, Cl147 2.26"}, "bader_charges_e": {"O92": -1.38, "Mo144": 2.58}, "gap_eV": {"r²SCAN+rVV10": 3.01, "HSE06-D3(BJ)": 3.94}, "dipole_e_Å": -0.44}], "positions_Å": {"the reaction's top": "Si71 10.24 0.71 14.48; O92 11.02 0.88 15.90; H93 10.37 1.04 17.10; Mo144 12.55 0.00 16.87; O145 12.20 -1.63 16.67; O146 13.72 0.33 15.71; Cl147 13.73 0.09 18.81; Cl148 10.47 0.83 18.51"}}, {"sort": "an attack across the Si–O bond that anchors the inhibitor", "equation": "O–[C₆H₁₅Si]* + MoO₂Cl₂ → O–MoOCl₂(O[C₆H₁₅Si])*"}], "rates": {"celsius": [250, 400, 550], "gas_pressure_Pa": 10, "log10_collisions_with_a_site_per_second": [4.2, 4.2, 4.1], "the_whole_molecule": {"vibrations": "estimated", "entropy_of_adsorption_J_per_mol_K_at_400_C_and_1_bar": -163, "desorption": {"log10_prefactor_per_second_at_400_C": 16.4, "arrhenius_activation_energy_eV_at_400_C": {"r²SCAN+rVV10": 0.54, "optB88-vdW": 0.6, "HSE06-D3(BJ)": 0.65, "ωB97M-V": 0.53}, "log10_rate_constant_per_second": {"r²SCAN+rVV10": [11.2, 12.4, 13.1], "rev-vdW-DF2": [12.6, "at once", "at once"], "optB88-vdW": [10.6, 12.0, 12.8], "HSE06-D3(BJ)": [10.2, 11.6, 12.5], "ωB97M-V": [11.3, 12.5, 13.2], "spread": [2.4, null, null]}}, "log10_share_of_sites_taken_if_it_did_not_react": {"r²SCAN+rVV10": [-7.0, -8.2, -9.0], "rev-vdW-DF2": [-8.4, -9.4, -9.9], "optB88-vdW": [-6.4, -7.8, -8.6], "HSE06-D3(BJ)": [-6.0, -7.4, -8.3], "ωB97M-V": [-7.1, -8.3, -9.1], "spread": [2.4, 2.0, 1.6]}}, "reactions": [{"equation": "O–H* + MoO₂Cl₂ → O–MoO₂Cl* + HCl", "vibrations": "calculated and estimated", "over_its_transition_state_from_the_bound_molecule": {"log10_prefactor_per_second_at_400_C": 11.8, "arrhenius_activation_energy_eV_at_400_C": {"r²SCAN+rVV10": 0.6, "rev-vdW-DF2": 0.59, "optB88-vdW": 0.61, "HSE06-D3(BJ)": 0.67, "ωB97M-V": 0.69}, "log10_rate_constant_per_second": {"r²SCAN+rVV10": [6.0, 7.3, 8.1], "rev-vdW-DF2": [6.1, 7.4, 8.2], "optB88-vdW": [5.9, 7.3, 8.1], "HSE06-D3(BJ)": [5.3, 6.8, 7.7], "ωB97M-V": [5.2, 6.6, 7.6], "spread": [0.9, 0.8, 0.6]}}, "log10_reverse_rate_constant_per_second": {"r²SCAN+rVV10": [8.3, 9.4, 10.1], "rev-vdW-DF2": [8.0, 9.2, 9.9], "optB88-vdW": [7.7, 8.9, 9.7], "HSE06-D3(BJ)": [7.4, 8.7, 9.5], "ωB97M-V": [7.0, 8.3, 9.2], "spread": [1.3, 1.1, 0.9]}, "desorption_of_its_by_product": {"log10_prefactor_per_second_at_400_C": 15.6, "arrhenius_activation_energy_eV_at_400_C": {"r²SCAN+rVV10": 0.41, "optB88-vdW": 0.41, "HSE06-D3(BJ)": 0.37, "ωB97M-V": 0.39}, "log10_rate_constant_per_second": {"r²SCAN+rVV10": [11.7, 12.6, 13.1], "rev-vdW-DF2": [12.6, "at once", "at once"], "optB88-vdW": [11.6, 12.5, 13.1], "HSE06-D3(BJ)": [12.1, 12.9, "at once"], "ωB97M-V": [11.9, 12.7, "at once"], "spread": [1.0, null, null]}}, "log10_chance_that_a_colliding_molecule_reacts_before_it_leaves": {"r²SCAN+rVV10": [-5.2, -5.1, -5.0], "rev-vdW-DF2": [-6.5, -6.1, -5.8], "optB88-vdW": [-4.7, -4.7, -4.7], "HSE06-D3(BJ)": [-4.9, -4.8, -4.8], "ωB97M-V": [-6.2, -5.8, -5.6], "spread": [1.8, 1.4, 1.1]}, "log10_rate_per_site_per_second_if_it_were_the_only_reaction": {"r²SCAN+rVV10": [-0.9, -0.9, -0.9], "rev-vdW-DF2": [-2.3, -2.0, -1.7], "optB88-vdW": [-0.5, -0.6, -0.6], "HSE06-D3(BJ)": [-0.6, -0.7, -0.7], "ωB97M-V": [-1.9, -1.7, -1.5], "spread": [1.8, 1.4, 1.1]}}, {"equation": "O–[C₆H₁₅Si]* + MoO₂Cl₂ → O–MoOCl₂(O[C₆H₁₅Si])*, where the inhibitor's group is in square brackets", "note": "By r²SCAN+rVV10 at 400 °C its product mostly falls back, so its rate rests on the assumed further step, and would be higher if that is quicker.", "vibrations": "estimated", "over_its_transition_state_from_the_bound_molecule": {"log10_prefactor_per_second_at_400_C": 11.8, "log10_rate_constant_per_second": {"r²SCAN+rVV10": [-2.0, 1.0, 3.0], "rev-vdW-DF2": [-1.9, 1.1, 3.1], "optB88-vdW": [-1.6, 1.4, 3.3], "HSE06-D3(BJ)": [-2.7, 0.5, 2.6], "ωB97M-V": [-2.4, 0.7, 2.8], "spread": [1.1, 0.9, 0.7]}}, "log10_rate_per_site_per_second_if_it_were_the_only_reaction": {"r²SCAN+rVV10": [-9.1, -9.7, -10.5], "rev-vdW-DF2": [-10.5, -10.8, -11.4], "optB88-vdW": [-8.2, -9.1, -10.0], "HSE06-D3(BJ)": [-8.7, -9.0, -9.9], "ωB97M-V": [-9.8, -10.5, -11.1], "spread": [2.3, 1.8, 1.5]}}]}}, "run_times": ["annealing of the layer with the learned potential PET-MAD and D3(BJ), 2 runs (143 to 164 atoms): 927 to 1,098 s each on 16 vCPUs (AMD EPYC).", "search for the precursor's poses on the layer with the learned potential PET-MAD and D3(BJ), 2 runs (148 to 169 atoms): 598 to 1,016 s each on 16 vCPUs (AMD EPYC, Intel Xeon).", "search for the precursor's reaction in the layer with the learned potential PET-MAD and D3(BJ), 4 runs (148 to 169 atoms): 2,188 to 4,470 s each on 16 vCPUs (AMD EPYC, Intel Xeon).", "r²SCAN+rVV10 relaxation of a molecule in the DFT code, with the learned potential PET-MAD choosing the steps, 2 runs (2 to 5 atoms): 15 to 22 s each on 8 vCPUs (AMD EPYC).", "r²SCAN+rVV10 single point of a molecule in the DFT code, with a search for lower electronic states, 2 runs (2 to 5 atoms): 16 to 33 s each on 8 vCPUs (AMD EPYC).", "r²SCAN+rVV10 relaxation, with the learned potential PET-MAD choosing the steps, 23 runs (143 to 169 atoms): 23 to 844 s each on 16 vCPUs (AMD EPYC, Intel Xeon).", "anneals by molecular dynamics, and relaxations with a learned potential, and not DFT, 8 runs (148 to 169 atoms): 114 to 245 s each on one shared H100.", "r²SCAN+rVV10 single point, with a search for lower electronic states, 14 runs (143 to 169 atoms): 95 to 274 s each on 16 vCPUs (AMD EPYC, Intel Xeon).", "r²SCAN+rVV10 search for a saddle in the DFT code, with the learned potential PET-MAD choosing the steps, 7 runs (148 to 169 atoms): 70 to 354 s each on 16 vCPUs (AMD EPYC, Intel Xeon).", "rev-vdW-DF2 single point, with a search for lower electronic states, 2 runs (143 to 164 atoms): 42 to 81 s each on 16 vCPUs (AMD EPYC, Intel Xeon).", "optB88-vdW single point, with a search for lower electronic states, 2 runs (143 to 164 atoms): 60 to 94 s each on 16 vCPUs (Intel Xeon).", "HSE06-D3(BJ) single point, with a search for lower electronic states, 2 runs (143 to 164 atoms): 315 to 590 s each on 16 vCPUs (Intel Xeon).", "ωB97M-V single point, with a search for lower electronic states, 2 runs (143 to 164 atoms): 492 to 1,969 s each on 16 vCPUs (AMD EPYC, Intel Xeon).", "rev-vdW-DF2 single point of a molecule in the DFT code, with a search for lower electronic states, 2 runs (2 to 5 atoms): 15 to 16 s each on 8 vCPUs (AMD EPYC).", "optB88-vdW single point of a molecule in the DFT code, with a search for lower electronic states, 2 runs (2 to 5 atoms): 11 to 15 s each on 8 vCPUs (AMD EPYC).", "HSE06-D3(BJ) single point of a molecule in the DFT code, with a search for lower electronic states, 2 runs (2 to 5 atoms): 14 to 23 s each on 8 vCPUs (AMD EPYC).", "ωB97M-V single point of a molecule in the DFT code, with a search for lower electronic states, 2 runs (2 to 5 atoms): 35 to 38 s each on 8 vCPUs (AMD EPYC).", "rev-vdW-DF2 single points on 6 structures in the DFT code, with a search for lower electronic states, 2 runs (148 to 169 atoms): 510 to 993 s each on 16 vCPUs (Intel Xeon).", "optB88-vdW single points on 6 structures in the DFT code, with a search for lower electronic states, 2 runs (148 to 169 atoms): 898 to 1,326 s each on 16 vCPUs (Intel Xeon).", "HSE06-D3(BJ) single points on 6 structures in the DFT code, with a search for lower electronic states, 2 runs (148 to 169 atoms): 1,643 to 3,690 s each on 16 vCPUs (Intel Xeon).", "a run of the DFT code that needed more memory (169 atoms): 3,568 s on 16 vCPUs (Intel Xeon).", "ωB97M-V single points on 6 structures in the DFT code, with a search for lower electronic states (169 atoms): 2,922 s on 32 vCPUs (AMD EPYC).", "r²SCAN+rVV10 force constants by finite differences in the DFT code, 4 runs (143 to 169 atoms): 216 to 1,945 s each on 16 vCPUs (AMD EPYC, Intel Xeon).", "r²SCAN+rVV10 force constants by finite differences in the DFT code (5 atoms): 143 s on 8 vCPUs (AMD EPYC).", "ωB97M-V single points on 6 structures in the DFT code, with a search for lower electronic states (148 atoms): 14,002 s on 16 vCPUs (Intel Xeon)."]}